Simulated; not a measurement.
{"formula": "NaTlAc2Te4", "space_group": "P2/m", "property": "phonon spectrum", "method": {"name": "harmonic phonons by finite displacements in r²SCAN+rVV10", "program": "The DFT code for the forces and phonopy 4.13 for the interpolation, with our own scripts for the force constants and sums", "known_error": "In our tests of r²SCAN on insulators without moments, the highest optical frequency at Γ, without any longitudinal shift, was typically 1.3% from the measured one (91 crystals) and the entropy at 298 K 1.2% (62), with nine in ten within about 6 and 4%, but one soft polar mode was 30% too low."}, "notes": ["The force constants are from frozen waves at 8 distinct wavevectors, on a superlattice that is at least 9 Å across.", "The LO–TO splitting is from Born charges and ε∞ found by perturbation theory with r²SCAN.", "The optical frequencies at Γ are without the shift of the longitudinal modes.", "On a superlattice under 10 Å across the displacements may be off by 5% or more, since it has few of the long waves on which they rest.", "The sums over the modes are given whether or not the crystal survives to each temperature, and leave out anharmonicity and thermal expansion.", "An instability between the calculated wavevectors could be missed, as could a weak one to a uniform strain.", "The Debye temperature is that of a Debye spectrum with the same mean frequency, and can lie far from the usual one, which rests on the sound waves.", "The dispersion's lines are in the reciprocal axes of the conventional cell, and run from Γ up to the wave that doubles the primitive cell. A point with * is interpolated, which is least sure for the lowest branches, and can make a real mode imaginary. At ζ = 0 the longitudinal modes have their shift for that direction. On a superlattice under 10 Å across, a low mode with * can be off by half or more, as one was in our test of HfVGe.", "Wavevectors q are in the reciprocal axes of the conventional cell.", "The vibrations are calculated without spin–orbit coupling, which can shift them with such heavy atoms.", "The remaining notes are on the crystal's structure and ground state.", "The gap in r²SCAN+rVV10 is typically 20 to 30% too narrow, by our tests."], "values": {"has_imaginary_modes": false, "highest_frequency_cm-1": 148, "optical_frequencies_at_gamma_cm-1": [32, 37, 48, 52, 56, 68, 80, 82, 82, 92, 96, 96, 96, 97, 100, 101, 102, 103, 111, 121, 127], "highest_longitudinal_frequency_at_gamma_cm-1": 148, "frequencies_at_zone_boundary_cm-1": {"q = (1/2, 0, 1/2)": [20, 24, 26, 32, 38, 49, 50, 57, 65, 80, 82, 89, 95, 96, 96, 97, 98, 102, 102, 105, 111, 118, 120, 127], "q = (1/2, 0, 0)": [26, 32, 40, 41, 43, 45, 50, 56, 57, 71, 82, 88, 90, 92, 94, 96, 99, 100, 104, 106, 107, 120, 130, 147], "q = (0, 0, 1/2)": [27, 28, 37, 39, 43, 46, 48, 52, 71, 71, 82, 90, 90, 92, 93, 94, 96, 98, 103, 104, 110, 121, 132, 137], "q = (1/2, 1/2, 1/2)": [30, 31, 35, 39, 49, 50, 53, 66, 70, 82, 82, 87, 96, 96, 96, 98, 98, 99, 102, 103, 105, 112, 122, 128], "q = (0, 1/2, 0)": [32, 38, 39, 43, 48, 53, 61, 61, 73, 81, 87, 87, 95, 95, 95, 99, 102, 102, 103, 104, 107, 107, 116, 125], "q = (0, 1/2, 1/2)": [32, 41, 43, 45, 50, 56, 59, 64, 67, 82, 86, 86, 89, 90, 95, 99, 100, 104, 105, 106, 106, 114, 119, 123], "q = (1/2, 1/2, 0)": [41, 42, 44, 46, 46, 47, 49, 69, 72, 80, 87, 89, 91, 94, 94, 95, 99, 99, 100, 107, 110, 111, 120, 122]}, "dispersion_cm-1": {"(ζ, 0, 0)": {"ζ = 0": [0, 0, 0, 32, 37, 48, 51, 56, 68, 80, 82, 82, 93, 96, 96, 97, 99, 101, 102, 103, 111, 117, 126, 148], "ζ = 1/8*": [9, 10, 14, 33, 37, 48, 51, 56, 67, 77, 82, 85, 92, 96, 96, 96, 100, 101, 102, 104, 108, 119, 126, 148], "ζ = 1/4*": [17, 20, 28, 37, 38, 48, 49, 54, 66, 74, 84, 88, 90, 94, 95, 96, 99, 101, 103, 104, 106, 121, 128, 148], "ζ = 3/8*": [23, 28, 39, 40, 41, 46, 48, 53, 63, 72, 85, 87, 90, 92, 94, 96, 99, 100, 103, 105, 106, 120, 129, 147], "ζ = 1/2": [26, 32, 40, 41, 43, 45, 50, 56, 57, 71, 82, 88, 90, 92, 94, 96, 99, 100, 104, 106, 107, 120, 130, 147]}, "(0, ζ, 0)": {"ζ = 0": [0, 0, 0, 32, 37, 48, 52, 56, 68, 81, 82, 82, 92, 96, 96, 97, 99, 100, 102, 103, 111, 121, 127, 144], "ζ = 1/8*": [13, 18, 28, 34, 44, 47, 54, 55, 67, 77, 83, 86, 90, 95, 96, 97, 99, 101, 102, 104, 109, 119, 124, 143], "ζ = 1/4*": [24, 33, 40, 43, 45, 53, 54, 64, 66, 79, 82, 89, 90, 94, 94, 98, 99, 99, 102, 105, 110, 114, 117, 139], "ζ = 3/8*": [31, 38, 41, 44, 46, 51, 61, 64, 71, 81, 86, 88, 93, 93, 96, 97, 100, 101, 102, 105, 108, 110, 113, 131], "ζ = 1/2": [32, 38, 39, 43, 48, 53, 61, 61, 73, 81, 87, 87, 95, 95, 95, 99, 102, 102, 103, 104, 107, 107, 116, 125]}, "(0, 0, ζ)": {"ζ = 0": [0, 0, 0, 32, 37, 48, 51, 59, 68, 80, 82, 82, 93, 96, 96, 96, 97, 101, 101, 103, 111, 118, 127, 141], "ζ = 1/8*": [9, 9, 13, 33, 38, 48, 51, 59, 68, 78, 82, 85, 93, 95, 96, 96, 97, 101, 101, 102, 110, 120, 128, 141], "ζ = 1/4*": [18, 18, 25, 37, 38, 46, 50, 58, 69, 75, 82, 87, 92, 94, 94, 96, 97, 98, 102, 102, 109, 121, 129, 140], "ζ = 3/8*": [24, 25, 34, 39, 42, 45, 49, 55, 70, 72, 82, 89, 91, 93, 93, 94, 96, 98, 103, 103, 109, 121, 131, 138], "ζ = 1/2": [27, 28, 37, 39, 43, 46, 48, 52, 71, 71, 82, 90, 90, 92, 93, 94, 96, 98, 103, 104, 110, 121, 132, 137]}}, "density_of_states": {"bin_width_cm-1": 10, "percent_of_modes": [0, 1, 3, 9, 11, 7, 6, 4, 10, 19, 18, 5, 5, 2, 0]}, "mean_frequency_cm-1": 80, "mean_frequency_by_element_cm-1": {"Na": 97, "Tl": 47, "Ac": 76, "Te": 86}, "debye_temperature_of_the_mean_frequency_K": 154, "widest_gap_cm-1": 0, "zero_point_energy_meV_per_atom": 14.9, "vibrational_free_energy_meV_per_atom": {"50 K": 13, "100 K": 3, "200 K": -32, "298 K": -79, "600 K": -269, "1000 K": -581}, "vibrational_entropy_J_per_K_mol_atoms": {"50 K": 11.5, "100 K": 25.1, "200 K": 41.2, "298 K": 51.0, "600 K": 68.3, "1000 K": 81.0}, "isochoric_heat_capacity_J_per_K_mol_atoms": {"50 K": 16.2, "100 K": 22.1, "200 K": 24.2, "298 K": 24.6, "600 K": 24.9, "1000 K": 24.9}, "isochoric_specific_heat_at_298_K_J_per_g_K": 0.165, "mean_on_site_force_constant_N_per_m": {"Na": 13, "Tl": 30, "Ac": 94, "Te": 61}, "rms_displacement_along_one_axis_at_298_K_Å": {"Na": 0.199, "Tl": 0.144, "Ac": 0.112, "Te": 0.118}, "rms_displacement_along_one_axis_at_0_K_Å": {"Na": 0.089, "Tl": 0.044, "Ac": 0.036, "Te": 0.042}, "rms_displacement_by_axis_at_298_K_Å": {"Na": {"a": 0.209, "b": 0.202, "c": 0.19}, "Tl": {"a": 0.148, "b": 0.147, "c": 0.138}, "Ac": {"a": 0.103, "b": 0.098, "c": 0.13}, "Te": {"a": 0.119, "b": 0.113, "c": 0.121}}}, "structure": {"cell": {"a": 8.284, "b": 4.775, "c": 8.227, "beta": 109.61}, "sites": [["Na", "1a", 0, 0, 0], ["Tl", "1e", 0.5, 0.5, 0], ["Ac", "1f", 0, 0.5, 0.5], ["Ac", "1g", 0.5, 0, 0.5], ["Te", "2m", 0.2438, 0, 0.7395], ["Te", "2n", 0.2492, 0.5, 0.257]], "relaxed_in": "r²SCAN+rVV10", "starting_structure": "a calculated one from the Alexandria database"}, "ground_state": {"method": "r²SCAN+rVV10", "program": "dft", "energy_above_hull_meV_per_atom": 21, "magnetic_order": "none"}, "notes_on_the_results": {"notes": ["The zone's boundary is listed only where a wave doubles the cell. The softest mode there has 37% of its kinetic energy on Tl, 32% on Te and 31% on Ac. Tl moves furthest.", "The spectrum has no gap wider than 6 cm⁻¹."]}, "run_times": {"this_property": ["r²SCAN+rVV10 single point (8 atoms, 96 k-points): 2.4 min on 4 vCPUs (Intel Xeon).", "r²SCAN+rVV10 single point, 77 runs: from 73 s (8 atoms, 96 k-points) to 6.1 min (16 atoms, 48 k-points) on 16 vCPUs (Intel Xeon), summing to 4.0 h.", "r²SCAN DFPT permittivity and Born charges with their ground state (8 atoms, 54 k-points, 432-point k-mesh for the field's response in a reduced basis): 8.3 min on 16 vCPUs (Intel Xeon).", "phonopy, phonon spectrum and thermal properties from given force constants (8 atoms): 2 s on 4 vCPUs (Intel Xeon).", "phonopy, phonon density of states from given force constants (8 atoms): 2 s on 4 vCPUs (Intel Xeon).", "phonopy, phonon dispersion from given force constants (8 atoms): 2 s on 4 vCPUs (Intel Xeon).", "Together these used 66 vCPU-hours."]}}